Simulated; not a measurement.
{"formula": "KNdPdO3", "space_group": "C2/m", "property": "phonon spectrum", "method": {"name": "harmonic phonons by finite displacements in r²SCAN", "program": "Our DFT code for the forces and phonopy 4.13 for the interpolation, with our own scripts for the force constants and sums", "known_error": "In our tests of r²SCAN on insulators without moments, the highest optical frequency at Γ, without any longitudinal shift, was typically 1.3% from the measured one (91 crystals) and the entropy at 298 K 1.2% (62), with nine in ten within about 6 and 4%, but one soft polar mode was 30% too low."}, "notes": ["The force constants are from frozen waves at 6 distinct wavevectors, on a superlattice that is at least 7 Å across.", "The LO–TO splitting is from Born charges and ε∞ found by perturbation theory in our DFT code with r²SCAN.", "The optical frequencies at Γ are without the shift of the longitudinal modes.", "On a superlattice under 10 Å across the displacements may be off by 5% or more, since it has few of the long waves on which they rest.", "The sums over the modes are given whether or not the crystal survives to each temperature, and leave out anharmonicity and thermal expansion.", "The sums also lack the part of the 4f electrons that are held in the core.", "An instability between the calculated wavevectors could be missed, as could a weak one to a uniform strain.", "The Debye temperature is that of a Debye spectrum with the same mean frequency, and can lie far from the usual one, which rests on the sound waves.", "The dispersion's lines are in the reciprocal axes of the conventional cell, and run from Γ up to the wave that doubles the primitive cell. A point with * is interpolated, which is least sure for the lowest branches, and can make a real mode imaginary. At ζ = 0 the longitudinal modes have their shift for that direction. On a superlattice under 10 Å across, a low mode with * can be off by half or more, as one was in our test of HfVGe.", "Wavevectors q are in the reciprocal axes of the conventional cell.", "Our tests of these vibrations against measurement had no crystal with a partly filled 4f shell in the core.", "The remaining notes are on the crystal's structure and ground state.", "Nd is calculated as trivalent, with its 4f electrons held in the core, so their moment and levels are left out. Its PAW file is pslibrary's, regenerated with an added f projector that was set by agreement with VASP."], "caution": "The crystal's structure or ground state is in some doubt; see the notes after the results.", "values": {"has_imaginary_modes": false, "highest_frequency_cm-1": 725, "optical_frequencies_at_gamma_cm-1": [86, 97, 97, 103, 105, 116, 128, 128, 132, 137, 149, 174, 178, 182, 192, 221, 260, 265, 290, 298, 312, 325, 329, 354, 361, 364, 379, 471, 492, 538, 552, 640, 647], "highest_longitudinal_frequency_at_gamma_cm-1": 725, "frequencies_at_zone_boundary_cm-1": {"q = (0, 0, 1/2)": [35, 38, 62, 73, 86, 101, 102, 111, 119, 122, 125, 140, 144, 150, 175, 182, 187, 191, 239, 266, 282, 290, 301, 302, 331, 336, 350, 360, 382, 393, 486, 491, 540, 551, 640, 647], "q = (1/2, 1/2, 0)": [47, 87, 100, 110, 118, 122, 127, 128, 140, 142, 150, 153, 154, 174, 187, 199, 200, 211, 227, 235, 263, 279, 284, 287, 318, 323, 338, 355, 417, 423, 488, 501, 539, 540, 708, 718], "q = (1, 0, 0)": [56, 63, 72, 76, 94, 96, 106, 109, 123, 127, 133, 139, 144, 149, 162, 163, 175, 182, 216, 244, 261, 300, 304, 314, 332, 344, 349, 360, 364, 382, 501, 524, 572, 597, 640, 647], "q = (1/2, 1/2, 1/2)": [60, 95, 99, 112, 119, 122, 130, 131, 136, 144, 146, 148, 152, 171, 188, 196, 202, 212, 234, 235, 262, 271, 295, 295, 313, 325, 337, 359, 413, 417, 492, 498, 538, 538, 709, 715], "q = (1, 0, 1/2)": [68, 72, 74, 78, 89, 94, 112, 119, 122, 126, 136, 141, 144, 147, 157, 164, 172, 182, 246, 252, 275, 296, 303, 303, 331, 346, 352, 360, 363, 371, 517, 522, 562, 573, 640, 647]}, "dispersion_cm-1": {"(ζ, 0, 0)": {"ζ = 0": [0, 0, 0, 86, 97, 97, 103, 105, 116, 128, 128, 132, 138, 149, 177, 178, 192, 197, 221, 261, 265, 290, 298, 321, 329, 333, 354, 361, 376, 379, 492, 526, 552, 620, 640, 647], "ζ = 1/2*": [30, 41, 77, 86, 87, 96, 100, 112, 112, 120, 131, 132, 140, 151, 172, 174, 184, 193, 216, 253, 261, 298, 299, 319, 330, 333, 355, 360, 365, 387, 493, 527, 560, 611, 640, 647], "ζ = 1": [56, 63, 72, 76, 94, 96, 106, 109, 123, 127, 133, 139, 144, 149, 162, 163, 175, 182, 216, 244, 261, 300, 304, 314, 332, 344, 349, 360, 364, 382, 501, 524, 572, 597, 640, 647]}, "(0, ζ, 0)": {"ζ = 0": [0, 0, 0, 86, 97, 97, 103, 105, 116, 128, 132, 137, 149, 168, 174, 178, 181, 192, 221, 260, 265, 298, 299, 312, 325, 354, 358, 361, 364, 379, 471, 492, 538, 552, 640, 725], "ζ = 1/2*": [48, 87, 98, 107, 122, 125, 129, 133, 138, 141, 145, 152, 153, 172, 189, 191, 200, 214, 235, 237, 260, 266, 286, 294, 316, 325, 338, 354, 418, 423, 487, 500, 538, 541, 708, 718], "ζ = 1": [56, 63, 72, 76, 94, 96, 106, 109, 123, 127, 133, 139, 144, 149, 162, 163, 175, 182, 216, 244, 261, 300, 304, 314, 332, 344, 349, 360, 364, 382, 501, 524, 572, 597, 640, 647]}, "(0, 0, ζ)": {"ζ = 0": [0, 0, 0, 86, 97, 97, 103, 105, 116, 128, 128, 132, 149, 152, 178, 180, 192, 192, 221, 265, 276, 290, 298, 312, 329, 341, 354, 361, 379, 393, 486, 492, 539, 552, 640, 647], "ζ = 1/4*": [23, 26, 41, 80, 94, 98, 104, 105, 118, 123, 127, 138, 147, 150, 175, 181, 188, 195, 229, 265, 279, 290, 298, 309, 330, 338, 352, 360, 381, 393, 486, 492, 539, 552, 640, 647], "ζ = 1/2": [35, 38, 62, 73, 86, 101, 102, 111, 119, 122, 125, 140, 144, 150, 175, 182, 187, 191, 239, 266, 282, 290, 301, 302, 331, 336, 350, 360, 382, 393, 486, 491, 540, 551, 640, 647]}}, "density_of_states": {"bin_width_cm-1": 40, "percent_of_modes": [0, 4, 14, 18, 10, 7, 6, 7, 10, 4, 2, 0, 5, 5, 1, 0, 2, 3, 0]}, "mean_frequency_cm-1": 268, "mean_frequency_by_element_cm-1": {"K": 137, "Nd": 136, "Pd": 193, "O": 380}, "debye_temperature_of_the_mean_frequency_K": 513, "widest_gap_cm-1": 48, "branch_groups": [{"branches": 30, "range_cm-1": [0, 423], "kinetic_energy_percent": {"O": 41, "K": 20, "Nd": 20, "Pd": 19}}, {"branches": 4, "range_cm-1": [471, 619], "kinetic_energy_percent": {"O": 93}}, {"branches": 2, "range_cm-1": [640, 725], "kinetic_energy_percent": {"O": 93}}], "zero_point_energy_meV_per_atom": 49.8, "vibrational_free_energy_meV_per_atom": {"50 K": 49, "100 K": 47, "200 K": 34, "298 K": 11, "600 K": -96, "1000 K": -296}, "vibrational_entropy_J_per_K_mol_atoms": {"50 K": 2.1, "100 K": 7.5, "200 K": 17.8, "298 K": 25.7, "600 K": 41.6, "1000 K": 54.0}, "isochoric_heat_capacity_J_per_K_mol_atoms": {"50 K": 4.7, "100 K": 11.3, "200 K": 18.2, "298 K": 21.2, "600 K": 23.8, "1000 K": 24.5}, "isochoric_specific_heat_at_298_K_J_per_g_K": 0.376, "mean_on_site_force_constant_N_per_m": {"K": 46, "Nd": 199, "Pd": 329, "O": 159}, "rms_displacement_along_one_axis_at_298_K_Å": {"K": 0.112, "Nd": 0.076, "Pd": 0.068, "O": 0.092}, "rms_displacement_along_one_axis_at_0_K_Å": {"K": 0.058, "Nd": 0.033, "Pd": 0.033, "O": 0.059}, "rms_displacement_by_axis_at_298_K_Å": {"K": {"a": 0.103, "b": 0.125, "c": 0.106}, "Nd": {"a": 0.062, "b": 0.071, "c": 0.091}, "Pd": {"a": 0.062, "b": 0.056, "c": 0.084}, "O": {"a": 0.084, "b": 0.08, "c": 0.109}}}, "structure": {"cell": {"a": 13.262, "b": 3.95, "c": 7.407, "beta": 105.07}, "sites": [["K", "4i", 0.1428, 0, 0.0648], ["Nd", "4i", 0.1495, 0, 0.5794], ["Pd", "4i", 0.4937, 0, 0.7268], ["O", "4i", 0.0063, 0, 0.3051], ["O", "4i", 0.3322, 0, 0.6346], ["O", "4i", 0.348, 0, 0.2188]], "relaxed_in": "r²SCAN", "starting_structure": "a measured one from the Crystallography Open Database"}, "ground_state": {"method": "r²SCAN", "program": "our DFT code", "energy_above_hull_meV_per_atom": 0, "magnetic_order_without_4f_moments": "none"}, "notes_on_the_results": {"notes": ["The zone's boundary is listed only where a wave doubles the cell. The softest mode there has 55% of its kinetic energy on Nd, 30% on Pd and 14% on O, and moves the atoms mostly along b. Nd moves furthest.", "The remaining notes are on the crystal's structure and ground state.", "In our tests on compounds of Rh, Ir, Pd, Pt or Au with oxygen or a halogen, so narrow a gap in r²SCAN was typically 45 to 65% narrower than HSE06's, which may itself be too wide."]}, "run_times": {"this_property": ["Our DFT code, r²SCAN single point, 97 runs: from 12 s (12 atoms, 288 k-points) to 64 s (24 atoms, 144 k-points) on 16 vCPUs (AMD EPYC), summing to 70 min.", "Our DFT code, r²SCAN DFPT permittivity and Born charges with their ground state (12 atoms, 128 k-points, 400-point k-mesh for the field's response in a reduced basis, 720-point k-mesh for the sum of the electric susceptibility): 4.8 min on 16 vCPUs (AMD EPYC).", "phonopy, phonon spectrum and thermal properties from given force constants (12 atoms): 4 s on 4 vCPUs (AMD EPYC).", "phonopy, phonon density of states from given force constants (12 atoms): 2 s on 4 vCPUs (AMD EPYC).", "phonopy, phonon dispersion from given force constants (12 atoms): 2 s on 4 vCPUs (AMD EPYC).", "Together these used 20 vCPU-hours."]}}